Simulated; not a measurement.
{"formula": "AlWO4", "space_group": "C2/m", "property": "band gap", "method": {"name": "HSE06, without phonons or spin–orbit coupling, but for the values that name the coupling", "program": "dft", "known_error": "In our tests on 25 oxides of early transition metals to which it gave 2 to 4 eV, HSE06 missed the measured gap, mostly an edge of absorption, by 0.4 eV on average, and was usually too wide."}, "notes": ["HSE06's band edges were sought on its k-mesh, at points where the ground state's bands lie at or near their edges, and where its own levels pointed to a narrower gap. So a place that symmetry doesn't fix is usually taken from those bands, and is only rough.", "Coordinates of k are in the reciprocal axes of the conventional cell."], "caution": "The crystal's structure or ground state is in some doubt; see the notes after the results.", "values": {"band_gap_eV": 2.33, "gap_type": "indirect", "valence_top_at": "near k = (0.5, 0, −0.36)", "conduction_bottom_at": "near k = (0, 0.24, 0.5)", "least_direct_gap_eV": 2.38, "least_direct_gap_at": "zone-boundary point k = (0, 0, 0.5)", "band_gap_with_spin_orbit_eV": 2.31}, "structure": {"cell": {"a": 9.114, "b": 5.726, "c": 4.562, "beta": 92.34}, "sites": [["Al", "4i", 0.2393, 0, 0.5108], ["W", "4g", 0, 0.2721, 0], ["O", "4i", 0.0973, 0, 0.8007], ["O", "4i", 0.385, 0, 0.2221], ["O", "8j", 0.1506, 0.2544, 0.3027]], "relaxed_in": "r²SCAN+U (U = 3 eV on W)", "starting_structure": "a measured one from the Crystallography Open Database"}, "ground_state": {"method": "r²SCAN+U", "program": "dft", "energy_above_hull_meV_per_atom": 0, "band_gap_eV": 2.09, "band_gap_with_spin_orbit_eV": 2.04, "magnetic_order": "none"}, "notes_on_the_results": {"notes": ["The gap with spin–orbit coupling is HSE06's, less the 0.02 eV that the coupling takes from the gap in r²SCAN on this structure.", "The remaining notes are on the crystal's structure and ground state.", "Two compounds that might be among its lowest competing phases, W₈O₂₁ (from the Materials Project, space group Pbam, with 116 atoms in its primitive cell) and W₂₅O₇₃ (from the Materials Project, space group P2/c, with 196 atoms in its primitive cell), went uncalculated, so the energy above the hull may be too low."]}, "run_times": {"this_property": ["HSE06 single point with band energies (12 atoms, 80 k-points, bands at 5 k-points): 53 s on 16 vCPUs (AMD EPYC).", "r²SCAN single point, 2 runs (12 atoms): 3 s (80 k-points) and 8 s (320 k-points) on 4 vCPUs (AMD EPYC).", "r²SCAN single point with band energies, 3 runs (12 atoms, 80 k-points): from 4 s (bands at 9 k-points) to 10 s (bands at 119 k-points) on 4 vCPUs (AMD EPYC), summing to 20 s.", "r²SCAN+SOC single point with band energies (12 atoms, 80 k-points, with a search for the band edges): 1.7 min on 16 vCPUs (AMD EPYC).", "Together these used 43 vCPU-minutes.", "Of these, the runs added for a hybrid functional used 14 vCPU-minutes.", "Of these, the runs added for a study of the band edges with spin–orbit coupling used 29 vCPU-minutes."]}}